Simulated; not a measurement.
{"material": "Pt₃Sn on AlN(0001)", "family": "contacts to nitride semiconductors", "design": {"semiconductor": "AlN", "face": "(0001)", "contact": "Pt3Sn"}, "name": "Pt₃Sn on AlN(0001)", "semiconductor": "AlN", "semiconductor_face": "(0001)", "contact": "Pt3Sn", "contact_structure": "relaxed from COD 1523555", "contact_space_group": "Pm-3m", "spin": "none, so any magnetic order is left out", "terminating_element": null, "segregated_element": null, "method": "Periodic cells of alternating semiconductor and contact, each with two interfaces and its own orientation of the contact, which takes the strain. The learned potential PET-MAD chose each cell's endings and arrangement. Our DFT code then relaxed all but the semiconductor's middle in r²SCAN (PAW, 480 eV). A barrier joins r²SCAN's Fermi level to the bulk's HSE06 band edges through the electrostatic potential in that middle, with spin–orbit coupling in the valence edge. It is the named face's, and the interface energy is the mean of that face's and the opposite one's. The interface energy is against the bulk semiconductor and the strained contact, whose strain energy is the learned potential's, at the chemical potentials given, which are in the middle of any range that is left free, and against the pure element for any added atoms. That with no reservoir has each cell at the potentials that favour it least, of those that the two crystals allow. A relaxation has settled once its forces are under 0.12 eV/Å and the next step promises under 0.03 eV, or once they are under 0.35 eV/Å and two steps have gained under 0.03 eV.", "check_against_measurements": {"summary": "This method failed its comparison with measurements on such contacts. Against published electron barriers of 13 contacts on GaN and AlN, it was 1.16 eV off (root mean square), though studies of n-type and p-type layers differ by more than that among themselves. Within one study, the difference between two contacts was 1.00 eV off, which is worse than the 0.42 eV of predicting none. AlGaN₂, BN, most compounds and interface energies are unchecked. That comparison came before the search was made to favour stoichiometric faces, and a rerun of most of its cases was still worse than predicting none. The calculated gaps of GaN and AlN are 3.15 and 5.61 eV, against a measured 3.43 (Liu et al., MRS Proceedings) and 6.02 (Physical Review B 82, 075208, 2010). So these values are this method's, and aren't known to be a real contact's.", "properties": {}}, "notes": ["on this polar face the barrier is rough, as the potential's slope in the semiconductor's middle is followed in a straight line to the face", "every interface is clean and at 0 K; the search lets the outer 3 to 4 Å of each crystal mix, which for a reactive metal can take up most or all of the contact, as that may be only 11 Å thick", "the search is short and can miss the lowest arrangement, and the barriers have no image lowering or band bending", "the k-mesh is shifted to leave out the zone's centre, so states at a band's very edge aren't sampled; a negative barrier means that the Fermi level lies in the band, and its size is rough", "VASP supplied the band edges' small steps from the k-mesh to the true extrema, and the spin–orbit shift", "in choosing the cells, any more or less N than a stoichiometric face has was priced at whichever end of the semiconductor's range of chemical potentials favours it least", "the search could add or remove outer atoms, so the element that meets the contact needn't be the one that usually ends this face"], "electron_barrier_eV": 3.13, "hole_barrier_eV": 2.48, "hse06_band_gap_eV": 5.61, "interface_energy_J_per_m2": 1.88, "interface_energy_with_no_reservoir_J_per_m2": 1.98, "values_are": "means over the cells", "cells_without_a_result": 0, "barrier_standard_error_eV": 0.35, "barrier_standard_error_is": "from these cells' scatter", "chemical_potentials_against_the_elements_eV": {"Al": -1.63, "N": -1.63, "Pt": -0.28, "Sn": -0.85}, "cells": [{"contact_face": "(100)", "contact_strains_percent": [-1.8, -5.5], "area_angstrom2": 75.2, "formula": "Al81N81Pt57Sn20", "electron_barrier_eV": 3.49, "hole_barrier_eV": 2.12, "interface_energy_J_per_m2": 1.75, "rough_electron_barrier_at_the_opposite_face_eV": 3.29, "k_mesh": [6, 2, 1], "largest_force_eV_per_angstrom": 0.107, "relaxation_settled": true, "thickest_mixed_layer_angstrom": 0.0, "contact_atoms": 77, "contact_atoms_over_3.6_angstrom_from_the_semiconductors": 59, "structure_from_the_learned_potential": {"lattice_angstrom": [[0.0, 5.38, 0.0], [-13.977, -2.69, 0.0], [-0.23, 1.881, 39.54]], "species": ["Pt", "Pt", "Pt", "Pt", "Pt", "Pt", "Pt", "Pt", "Pt", "Pt", "Sn", "Pt", "Sn", "Pt", "Sn", "Sn", "Sn", "Pt", "N", "N", "N", "N", "N", "N", "N", "N", "N", "Al", "Al", "Al", "Al", "Al", "Al", "Al", "Al", "Al", "N", "N", "N", "N", "N", "N", "N", "N", "N", "Al", "Al", "Al", "Al", "Al", "Al", "Al", "Al", "Al", "N", "N", "N", "N", "N", "N", "N", "N", "N", "Al", "Al", "Al", "Al", "Al", "Al", "Al", "Al", "Al", "N", "N", "N", "N", "N", "N", "N", "N", "N", "Al", "Al", "Al", "Al", "Al", "Al", "Al", "Al", "Al", "N", "N", "N", "N", "N", "N", "N", "N", "N", "Al", "Al", "Al", "Al", "Al", "Al", "Al", "Al", "Al", "N", "N", "N", "N", "N", "N", "N", "N", "N", "Al", "Al", "Al", "Al", "Al", "Al", "Al", "Al", "Al", "N", "N", "N", "N", "N", "N", "N", "N", "N", "Al", "Al", "Al", "Al", "Al", "Al", "Al", "Al", "Al", "N", "N", "N", "N", "N", "N", "N", "N", "N", "Al", "Al", "Al", "Al", "Al", "Al", "Al", "Al", "Al", "N", "N", "N", "N", "N", "N", "N", "N", "N", "Al", "Al", "Al", "Al", "Al", "Al", "Al", "Al", "Al", "Pt", "Pt", "Pt", "Pt", "Pt", "Pt", "Pt", "Pt", "Pt", "Pt", "Pt", "Pt", "Pt", "Pt", "Sn", "Sn", "Sn", "Sn", "Sn", "Pt", "Pt", "Pt", "Pt", "Pt", "Pt", "Pt", "Pt", "Pt", "Pt", "Pt", "Sn", "Pt", "Sn", "Pt", "Sn", "Pt", "Sn", "Pt", "Sn", "Pt", "Pt", "Pt", "Pt", "Pt", "Pt", "Pt", "Pt", "Pt", "Pt", "Pt", "Sn", "Pt", "Sn", "Pt", "Sn", "Pt", "Sn", "Pt", "Sn"], "cartesian_positions_angstrom": [[-11.257, 1.394, -14.605], [-11.236, -1.292, -14.584], [-5.601, 4.149, -14.565], [-5.646, 1.476, -14.463], [-0.062, 1.404, -14.458], [-0.067, 4.083, -14.422], [-2.869, 1.424, -14.347], [-2.857, 4.093, -14.296], [-8.42, -1.272, -14.238], [-8.479, 1.433, -14.165], [-1.444, 2.721, -12.498], [-12.42, 0.045, -12.39], [-3.859, 0.098, -12.34], [-6.434, -0.015, -12.314], [-9.721, -0.003, -12.298], [-6.998, 2.722, -12.296], [-13.214, 2.759, -12.316], [-10.613, 2.684, -12.313], [-1.565, 2.689, -10.349], [-3.154, 0.003, -10.315], [-13.946, -2.686, -10.295], [-7.718, 2.68, -10.236], [-4.682, 2.679, -10.194], [-9.333, -0.008, -10.201], [-12.429, 0.001, -10.207], [-6.24, -0.005, -10.165], [-10.835, 2.688, -10.163], [-1.566, 4.502, -9.75], [-3.163, 1.816, -9.703], [-13.974, -0.885, -9.689], [-9.281, 1.8, -9.662], [-7.768, -0.908, -9.648], [-4.704, 4.422, -9.645], [-10.888, -0.909, -9.623], [-12.386, 1.774, -9.629], [-6.167, 1.779, -9.607], [-1.554, 4.485, -7.845], [-3.083, 1.788, -7.797], [-0.012, 1.796, -7.798], [-9.307, 1.79, -7.757], [-7.773, -0.908, -7.748], [-4.654, -0.89, -7.748], [-12.428, 1.794, -7.751], [-10.879, -0.895, -7.737], [-6.214, 1.784, -7.716], [-4.648, 2.685, -7.187], [-1.556, 2.696, -7.19], [-3.102, 0.003, -7.187], [-0.01, 0.002, -7.187], [-10.863, 2.686, -7.16], [-9.317, -0.001, -7.157], [-6.214, -0.008, -7.152], [-12.434, -0.003, -7.161], [-7.761, 2.684, -7.147], [-12.431, -0.002, -5.27], [-9.32, -0.0, -5.264], [-10.871, 2.686, -5.268], [-6.212, -0.008, -5.259], [-7.766, 2.688, -5.257], [-3.096, 0.0, -5.287], [-4.65, 2.686, -5.281], [-0.008, 0.001, -5.29], [-1.551, 2.696, -5.291], [-0.005, 1.793, -4.68], [-10.872, -0.898, -4.677], [-12.428, 1.794, -4.681], [-7.766, -0.898, -4.671], [-9.317, 1.792, -4.672], [-4.654, 4.479, -4.683], [-6.206, 1.791, -4.681], [-1.554, 4.483, -4.678], [-3.104, 1.793, -4.684], [0.0, 1.793, -2.781], [-10.871, -0.897, -2.781], [-12.424, 1.793, -2.781], [-7.765, -0.897, -2.781], [-9.318, 1.793, -2.781], [-4.659, 4.483, -2.781], [-6.212, 1.793, -2.781], [-1.553, 4.483, -2.781], [-3.106, 1.793, -2.781], [-12.424, 0.0, -2.193], [-9.318, 0.0, -2.193], [-10.871, 2.69, -2.193], [-6.212, 0.0, -2.193], [-7.765, 2.69, -2.193], [-3.106, 0.0, -2.193], [-4.659, 2.69, -2.193], [0.0, 0.0, -2.193], [-1.553, 2.69, -2.193], [-12.424, 0.0, -0.294], [-9.318, 0.0, -0.294], [-10.871, 2.69, -0.294], [-6.212, 0.0, -0.294], [-7.765, 2.69, -0.294], [-3.106, 0.0, -0.294], [-4.659, 2.69, -0.294], [0.0, 0.0, -0.294], [-1.553, 2.69, -0.294], [0.0, 1.793, 0.294], [-10.871, -0.897, 0.294], [-12.424, 1.793, 0.294], [-7.765, -0.897, 0.294], [-9.318, 1.793, 0.294], [-4.659, 4.483, 0.294], [-6.212, 1.793, 0.294], [-1.553, 4.483, 0.294], [-3.106, 1.793, 0.294], [0.0, 1.793, 2.193], [-10.871, -0.897, 2.193], [-12.424, 1.793, 2.193], [-7.765, -0.897, 2.193], [-9.318, 1.793, 2.193], [-4.659, 4.483, 2.193], [-6.212, 1.793, 2.193], [-1.553, 4.483, 2.193], [-3.106, 1.793, 2.193], [-12.424, 0.0, 2.781], [-9.318, 0.0, 2.781], [-10.871, 2.69, 2.781], [-6.212, 0.0, 2.781], [-7.765, 2.69, 2.781], [-3.106, 0.0, 2.781], [-4.659, 2.69, 2.781], [0.0, 0.0, 2.781], [-1.553, 2.69, 2.781], [-12.424, 0.001, 4.684], [-9.318, 0.0, 4.682], [-10.873, 2.69, 4.683], [-6.21, 0.001, 4.681], [-7.765, 2.69, 4.683], [-3.106, 0.0, 4.682], [-4.658, 2.691, 4.685], [-0.001, 0.0, 4.682], [-1.553, 2.69, 4.688], [0.001, 1.791, 5.274], [-10.872, -0.896, 5.271], [-12.426, 1.794, 5.274], [-7.764, -0.894, 5.267], [-9.32, 1.794, 5.268], [-4.658, 4.485, 5.273], [-6.211, 1.793, 5.271], [-1.554, 4.487, 5.274], [-3.107, 1.791, 5.274], [-9.321, 1.796, 7.169], [-7.763, -0.89, 7.168], [-6.21, 1.793, 7.174], [-10.872, -0.895, 7.174], [-13.973, -0.901, 7.179], [-3.108, 1.788, 7.178], [-4.658, 4.488, 7.178], [-12.427, 1.796, 7.178], [-1.555, 4.491, 7.179], [-7.765, 2.696, 7.742], [-1.552, 2.694, 7.743], [-4.659, 2.696, 7.757], [-9.318, 0.003, 7.752], [-10.873, 2.692, 7.761], [-12.423, 0.004, 7.762], [-6.211, 0.001, 7.767], [-0.0, 5.377, 7.778], [-3.109, -0.003, 7.78], [-1.554, 2.69, 9.636], [-7.76, 2.693, 9.644], [-4.654, 2.693, 9.664], [-9.324, -0.001, 9.664], [-10.864, 2.688, 9.675], [-12.431, 0.002, 9.674], [-6.223, -0.004, 9.688], [0.001, 5.368, 9.71], [-3.114, -0.012, 9.715], [-6.216, 1.817, 10.285], [-9.306, 1.804, 10.288], [-3.097, 1.819, 10.28], [-0.013, 1.815, 10.284], [-10.871, -0.885, 10.313], [-7.775, -0.902, 10.319], [-12.412, 1.792, 10.358], [-1.558, 4.456, 10.355], [-4.676, 4.471, 10.379], [-5.88, 3.376, 12.507], [-3.049, 3.376, 12.505], [-8.685, 3.315, 12.505], [-0.313, 3.359, 12.519], [-8.644, 0.62, 12.52], [-11.454, 0.654, 12.532], [-11.494, -2.032, 12.558], [-5.825, 0.681, 12.557], [-0.304, 0.653, 12.568], [-3.034, 0.668, 12.577], [-7.216, 1.966, 14.697], [-10.1, -0.741, 14.704], [-12.842, 1.943, 14.679], [-4.503, -0.731, 14.689], [-4.351, 1.97, 14.518], [-10.038, 1.946, 14.555], [-12.973, -0.735, 14.534], [-7.29, -0.73, 14.563], [-1.684, 4.668, 14.601], [-3.064, 0.606, 16.656], [-0.306, 0.615, 16.638], [-0.309, 3.288, 16.629], [-11.478, 0.605, 16.728], [-8.66, 0.6, 16.72], [-5.852, 0.609, 16.734], [-5.853, 3.296, 16.738], [-3.057, 3.278, 16.617], [-11.484, -2.084, 16.72], [-8.663, 3.288, 16.728], [-1.687, 1.965, 18.745], [-1.686, 4.646, 18.735], [-12.856, 1.95, 18.815], [-12.868, -0.74, 18.776], [-7.25, 1.94, 18.828], [-7.264, -0.744, 18.8], [-4.489, -0.746, 18.842], [-4.469, 1.949, 18.79], [-10.07, -0.741, 18.809], [-10.063, 1.948, 18.793], [-3.08, 0.607, 20.865], [-0.304, 0.6, 20.85], [-0.3, 3.286, 20.857], [-11.452, 0.597, 20.905], [-8.662, 0.603, 20.891], [-5.881, 0.613, 20.965], [-5.885, 3.296, 20.949], [-3.075, 3.293, 20.883], [-11.456, -2.085, 20.912], [-8.668, 3.296, 20.867], [-1.708, 1.925, 22.979], [-1.682, 4.625, 23.006], [-12.913, 1.94, 22.916], [-12.864, -0.748, 22.958], [-7.398, 1.996, 23.014], [-7.246, -0.713, 23.066], [-4.408, -0.739, 22.976], [-4.484, 1.965, 23.022], [-9.945, -0.752, 23.008], [-10.082, 1.938, 23.012]]}, "structure_relaxed_in_r2scan": {"lattice_angstrom": [[0.0, 5.38, 0.0], [-13.977, -2.69, 0.0], [-0.267, 1.937, 39.601]], "species": ["Pt", "Pt", "Pt", "Pt", "Pt", "Pt", "Pt", "Pt", "Pt", "Pt", "Sn", "Pt", "Sn", "Pt", "Sn", "Sn", "Sn", "Pt", "N", "N", "N", "N", "N", "N", "N", "N", "N", "Al", "Al", "Al", "Al", "Al", "Al", "Al", "Al", "Al", "N", "N", "N", "N", "N", "N", "N", "N", "N", "Al", "Al", "Al", "Al", "Al", "Al", "Al", "Al", "Al", "N", "N", "N", "N", "N", "N", "N", "N", "N", "Al", "Al", "Al", "Al", "Al", "Al", "Al", "Al", "Al", "N", "N", "N", "N", "N", "N", "N", "N", "N", "Al", "Al", "Al", "Al", "Al", "Al", "Al", "Al", "Al", "N", "N", "N", "N", "N", "N", "N", "N", "N", "Al", "Al", "Al", "Al", "Al", "Al", "Al", "Al", "Al", "N", "N", "N", "N", "N", "N", "N", "N", "N", "Al", "Al", "Al", "Al", "Al", "Al", "Al", "Al", "Al", "N", "N", "N", "N", "N", "N", "N", "N", "N", "Al", "Al", "Al", "Al", "Al", "Al", "Al", "Al", "Al", "N", "N", "N", "N", "N", "N", "N", "N", "N", "Al", "Al", "Al", "Al", "Al", "Al", "Al", "Al", "Al", "N", "N", "N", "N", "N", "N", "N", "N", "N", "Al", "Al", "Al", "Al", "Al", "Al", "Al", "Al", "Al", "Pt", "Pt", "Pt", "Pt", "Pt", "Pt", "Pt", "Pt", "Pt", "Pt", "Pt", "Pt", "Pt", "Pt", "Sn", "Sn", "Sn", "Sn", "Sn", "Pt", "Pt", "Pt", "Pt", "Pt", "Pt", "Pt", "Pt", "Pt", "Pt", "Pt", "Sn", "Pt", "Sn", "Pt", "Sn", "Pt", "Sn", "Pt", "Sn", "Pt", "Pt", "Pt", "Pt", "Pt", "Pt", "Pt", "Pt", "Pt", "Pt", "Pt", "Sn", "Pt", "Sn", "Pt", "Sn", "Pt", "Sn", "Pt", "Sn"], "cartesian_positions_angstrom": [[-11.207, 1.377, -14.596], [-11.202, -1.305, -14.59], [-5.579, 4.076, -14.522], [-5.589, 1.421, -14.489], [-0.032, 1.384, -14.479], [-0.034, 4.086, -14.461], [-2.832, 1.408, -14.293], [-2.829, 4.076, -14.285], [-8.406, -1.303, -14.209], [-8.416, 1.399, -14.17], [-1.385, 2.722, -12.494], [-12.521, 0.036, -12.396], [-3.881, 0.066, -12.339], [-6.468, 0.02, -12.328], [-9.742, 0.023, -12.282], [-6.982, 2.733, -12.251], [-13.103, 2.743, -12.329], [-10.47, 2.708, -12.318], [-1.566, 2.689, -10.341], [-3.161, 0.004, -10.311], [-13.933, -2.687, -10.304], [-7.713, 2.69, -10.197], [-4.696, 2.687, -10.193], [-9.338, -0.001, -10.181], [-12.423, 0.001, -10.206], [-6.249, 0.004, -10.15], [-10.83, 2.692, -10.157], [-1.561, 4.506, -9.763], [-3.166, 1.823, -9.715], [-13.97, -0.886, -9.7], [-9.282, 1.806, -9.654], [-7.773, -0.898, -9.637], [-4.712, 4.432, -9.643], [-10.887, -0.909, -9.622], [-12.381, 1.773, -9.634], [-6.172, 1.78, -9.589], [-1.555, 4.488, -7.846], [-3.088, 1.79, -7.798], [-0.012, 1.795, -7.798], [-9.308, 1.791, -7.744], [-7.776, -0.905, -7.733], [-4.658, -0.888, -7.742], [-12.426, 1.794, -7.749], [-10.882, -0.894, -7.73], [-6.214, 1.784, -7.699], [-4.648, 2.687, -7.184], [-1.558, 2.698, -7.2], [-3.102, 0.005, -7.191], [-0.011, 0.003, -7.193], [-10.864, 2.687, -7.161], [-9.32, 0.001, -7.154], [-6.217, -0.008, -7.146], [-12.436, -0.003, -7.165], [-7.764, 2.686, -7.143], [-12.434, -0.001, -5.27], [-9.322, -0.0, -5.258], [-10.874, 2.687, -5.264], [-6.212, -0.007, -5.252], [-7.767, 2.689, -5.25], [-3.097, 0.003, -5.286], [-4.649, 2.688, -5.274], [-0.008, 0.002, -5.289], [-1.552, 2.698, -5.294], [-0.007, 1.794, -4.684], [-10.875, -0.898, -4.679], [-12.429, 1.795, -4.683], [-7.767, -0.898, -4.672], [-9.318, 1.792, -4.673], [-4.653, 4.48, -4.684], [-6.207, 1.792, -4.682], [-1.554, 4.485, -4.682], [-3.102, 1.795, -4.686], [0.0, 1.793, -2.781], [-10.871, -0.897, -2.781], [-12.424, 1.793, -2.781], [-7.765, -0.897, -2.781], [-9.318, 1.793, -2.781], [-4.659, 4.483, -2.781], [-6.212, 1.793, -2.781], [-1.553, 4.483, -2.781], [-3.106, 1.793, -2.781], [-12.424, 0.0, -2.193], [-9.318, 0.0, -2.193], [-10.871, 2.69, -2.193], [-6.212, 0.0, -2.193], [-7.765, 2.69, -2.193], [-3.106, 0.0, -2.193], [-4.659, 2.69, -2.193], [0.0, 0.0, -2.193], [-1.553, 2.69, -2.193], [-12.424, 0.0, -0.294], [-9.318, 0.0, -0.294], [-10.871, 2.69, -0.294], [-6.212, 0.0, -0.294], [-7.765, 2.69, -0.294], [-3.106, 0.0, -0.294], [-4.659, 2.69, -0.294], [0.0, 0.0, -0.294], [-1.553, 2.69, -0.294], [0.0, 1.793, 0.294], [-10.871, -0.897, 0.294], [-12.424, 1.793, 0.294], [-7.765, -0.897, 0.294], [-9.318, 1.793, 0.294], [-4.659, 4.483, 0.294], [-6.212, 1.793, 0.294], [-1.553, 4.483, 0.294], [-3.106, 1.793, 0.294], [0.0, 1.793, 2.193], [-10.871, -0.897, 2.193], [-12.424, 1.793, 2.193], [-7.765, -0.897, 2.193], [-9.318, 1.793, 2.193], [-4.659, 4.483, 2.193], [-6.212, 1.793, 2.193], [-1.553, 4.483, 2.193], [-3.106, 1.793, 2.193], [-12.424, 0.0, 2.781], [-9.318, 0.0, 2.781], [-10.871, 2.69, 2.781], [-6.212, 0.0, 2.781], [-7.765, 2.69, 2.781], [-3.106, 0.0, 2.781], [-4.659, 2.69, 2.781], [0.0, 0.0, 2.781], [-1.553, 2.69, 2.781], [-12.424, -0.005, 4.682], [-9.32, -0.005, 4.68], [-10.874, 2.684, 4.681], [-6.212, -0.006, 4.679], [-7.766, 2.685, 4.682], [-3.108, -0.008, 4.677], [-4.66, 2.685, 4.681], [-0.0, -0.008, 4.679], [-1.553, 2.683, 4.685], [0.003, 1.783, 5.268], [-10.872, -0.904, 5.271], [-12.425, 1.788, 5.274], [-7.765, -0.9, 5.268], [-9.321, 1.788, 5.268], [-4.66, 4.478, 5.273], [-6.213, 1.785, 5.268], [-1.554, 4.48, 5.27], [-3.11, 1.782, 5.266], [-9.322, 1.784, 7.167], [-7.765, -0.902, 7.166], [-6.213, 1.78, 7.166], [-10.872, -0.908, 7.172], [-13.972, -0.917, 7.166], [-3.113, 1.772, 7.163], [-4.662, 4.475, 7.176], [-12.426, 1.784, 7.179], [-1.556, 4.478, 7.171], [-7.766, 2.683, 7.744], [-1.555, 2.675, 7.726], [-4.66, 2.678, 7.751], [-9.319, -0.009, 7.756], [-10.872, 2.68, 7.768], [-12.425, -0.012, 7.76], [-6.216, -0.009, 7.77], [-0.002, 5.363, 7.778], [-3.11, -0.016, 7.779], [-1.557, 2.66, 9.598], [-7.755, 2.677, 9.634], [-4.652, 2.669, 9.643], [-9.329, -0.014, 9.657], [-10.855, 2.674, 9.677], [-12.436, -0.021, 9.659], [-6.231, -0.011, 9.684], [0.002, 5.352, 9.698], [-3.116, -0.026, 9.702], [-6.209, 1.809, 10.283], [-9.295, 1.789, 10.288], [-3.093, 1.807, 10.262], [-0.023, 1.801, 10.264], [-10.878, -0.895, 10.309], [-7.782, -0.919, 10.306], [-12.406, 1.77, 10.339], [-1.559, 4.418, 10.318], [-4.685, 4.448, 10.347], [-5.868, 3.459, 12.494], [-3.03, 3.475, 12.471], [-8.687, 3.411, 12.52], [-0.284, 3.488, 12.483], [-8.629, 0.72, 12.56], [-11.439, 0.74, 12.539], [-11.508, -1.945, 12.584], [-5.788, 0.772, 12.599], [-0.307, 0.792, 12.606], [-3.021, 0.778, 12.611], [-7.22, 2.072, 14.711], [-10.08, -0.686, 14.713], [-12.86, 1.967, 14.705], [-4.464, -0.759, 14.704], [-4.332, 1.984, 14.603], [-10.06, 2.002, 14.624], [-12.969, -0.695, 14.61], [-7.249, -0.646, 14.619], [-1.674, 4.719, 14.637], [-3.054, 0.683, 16.662], [-0.297, 0.657, 16.687], [-0.298, 3.338, 16.69], [-11.463, 0.656, 16.767], [-8.64, 0.639, 16.745], [-5.831, 0.671, 16.717], [-5.85, 3.355, 16.81], [-3.049, 3.362, 16.722], [-11.483, -2.027, 16.741], [-8.665, 3.33, 16.777], [-1.68, 1.975, 18.792], [-1.68, 4.674, 18.796], [-12.802, 2.005, 18.882], [-12.871, -0.689, 18.815], [-7.216, 1.934, 18.866], [-7.27, -0.732, 18.85], [-4.516, -0.64, 18.908], [-4.454, 2.029, 18.839], [-10.097, -0.701, 18.857], [-10.039, 1.986, 18.833], [-3.071, 0.658, 20.936], [-0.288, 0.648, 20.892], [-0.289, 3.333, 20.885], [-11.434, 0.632, 20.984], [-8.657, 0.636, 20.927], [-5.884, 0.653, 21.061], [-5.881, 3.329, 21.001], [-3.068, 3.338, 20.906], [-11.429, -2.046, 21.0], [-8.654, 3.33, 20.893], [-1.695, 1.993, 23.01], [-1.688, 4.683, 23.086], [-12.939, 1.979, 22.958], [-12.843, -0.71, 23.028], [-7.453, 2.017, 23.078], [-7.208, -0.688, 23.136], [-4.372, -0.727, 23.023], [-4.483, 1.977, 23.113], [-9.87, -0.726, 23.08], [-10.1, 1.966, 23.079]]}}, {"contact_face": "(110)", "contact_strains_percent": [2.9, -5.5], "area_angstrom2": 66.8, "formula": "Al72N72Pt39Sn12", "electron_barrier_eV": 2.78, "hole_barrier_eV": 2.83, "interface_energy_J_per_m2": 2.01, "rough_electron_barrier_at_the_opposite_face_eV": 3.59, "k_mesh": [6, 2, 1], "largest_force_eV_per_angstrom": 0.1, "relaxation_settled": true, "thickest_mixed_layer_angstrom": 0.0, "contact_atoms": 51, "contact_atoms_over_3.6_angstrom_from_the_semiconductors": 33, "structure_from_the_learned_potential": {"lattice_angstrom": [[0.0, 5.38, 0.0], [-12.424, 0.0, 0.0], [-4.778, -2.472, 35.773]], "species": ["Pt", "Pt", "Pt", "Pt", "Pt", "Pt", "Pt", "Pt", "Pt", "Pt", "Pt", "Pt", "Pt", "Pt", "Sn", "Sn", "Sn", "N", "N", "N", "N", "N", "N", "N", "N", "Al", "Al", "Al", "Al", "Al", "Al", "Al", "Al", "N", "N", "N", "N", "N", "N", "N", "N", "Al", "Al", "Al", "Al", "Al", "Al", "Al", "Al", "N", "N", "N", "N", "N", "N", "N", "N", "Al", "Al", "Al", "Al", "Al", "Al", "Al", "Al", "N", "N", "N", "N", "N", "N", "N", "N", "Al", "Al", "Al", "Al", "Al", "Al", "Al", "Al", "N", "N", "N", "N", "N", "N", "N", "N", "Al", "Al", "Al", "Al", "Al", "Al", "Al", "Al", "N", "N", "N", "N", "N", "N", "N", "N", "Al", "Al", "Al", "Al", "Al", "Al", "Al", "Al", "N", "N", "N", "N", "N", "N", "N", "N", "Al", "Al", "Al", "Al", "Al", "Al", "Al", "Al", "N", "N", "N", "N", "N", "N", "N", "N", "Al", "Al", "Al", "Al", "Al", "Al", "Al", "Al", "N", "N", "N", "N", "N", "N", "N", "N", "Al", "Al", "Al", "Al", "Al", "Al", "Al", "Al", "Pt", "Pt", "Pt", "Pt", "Pt", "Pt", "Pt", "Sn", "Sn", "Sn", "Pt", "Pt", "Pt", "Pt", "Pt", "Pt", "Pt", "Sn", "Pt", "Sn", "Pt", "Sn", "Pt", "Pt", "Pt", "Pt", "Pt", "Pt", "Pt", "Sn", "Pt", "Sn", "Pt", "Sn"], "cartesian_positions_angstrom": [[-4.651, 2.566, -15.038], [-0.486, 5.375, -14.935], [-8.823, 5.37, -14.935], [-8.8, 2.747, -14.91], [-0.506, 2.753, -14.9], [-4.645, 5.176, -14.711], [-2.603, 1.334, -13.776], [-6.705, 1.327, -13.79], [-10.862, 1.384, -13.73], [-4.664, 2.636, -12.406], [-0.294, 0.067, -12.282], [-8.28, 2.766, -12.289], [-9.021, 0.06, -12.281], [-1.038, 2.774, -12.28], [-6.366, 4.625, -12.337], [-2.958, 4.625, -12.339], [-10.87, 3.499, -12.266], [-6.206, 5.295, -10.284], [-3.114, 5.295, -10.285], [-4.66, 2.643, -10.259], [-7.78, 2.698, -10.203], [-1.539, 2.698, -10.199], [-10.871, 2.793, -10.2], [0.001, 0.03, -10.154], [-9.318, 0.03, -10.153], [-3.098, 1.744, -9.764], [-6.222, 1.744, -9.765], [-12.404, 1.829, -9.677], [-9.337, 1.829, -9.677], [-4.659, 4.422, -9.655], [-1.535, 4.482, -9.632], [-7.784, 4.48, -9.631], [-10.871, 4.551, -9.563], [-3.103, 1.77, -7.82], [-6.214, 1.771, -7.82], [-12.415, 1.805, -7.755], [-9.327, 1.805, -7.755], [-4.66, 4.466, -7.77], [-1.555, 4.484, -7.743], [-7.763, 4.483, -7.743], [-10.871, 4.507, -7.697], [-4.658, 2.662, -7.207], [-7.757, 2.679, -7.188], [-1.561, 2.68, -7.189], [-6.207, 5.376, -7.179], [-3.112, 5.375, -7.179], [-10.871, 2.699, -7.155], [-9.307, 0.019, -7.15], [-0.01, 0.019, -7.15], [-9.312, 0.004, -5.256], [-10.871, 2.692, -5.257], [-6.208, 5.378, -5.277], [-7.757, 2.685, -5.279], [-3.11, 5.379, -5.276], [-4.659, 2.681, -5.293], [-0.007, 0.004, -5.256], [-1.56, 2.685, -5.279], [-10.871, 4.488, -4.68], [-0.004, 1.798, -4.678], [-7.76, 4.48, -4.684], [-9.314, 1.797, -4.678], [-4.659, 4.476, -4.69], [-6.209, 1.79, -4.684], [-1.558, 4.479, -4.685], [-3.11, 1.79, -4.684], [-10.871, 4.483, -2.781], [0.0, 1.793, -2.781], [-7.765, 4.483, -2.781], [-9.318, 1.793, -2.781], [-4.659, 4.483, -2.781], [-6.212, 1.793, -2.781], [-1.553, 4.483, -2.781], [-3.106, 1.793, -2.781], [-9.318, 0.0, -2.193], [-10.871, 2.69, -2.193], [-6.212, 5.38, -2.193], [-7.765, 2.69, -2.193], [-3.106, 5.38, -2.193], [-4.659, 2.69, -2.193], [0.0, 0.0, -2.193], [-1.553, 2.69, -2.193], [-9.318, 0.0, -0.294], [-10.871, 2.69, -0.294], [-6.212, 5.38, -0.294], [-7.765, 2.69, -0.294], [-3.106, 5.38, -0.294], [-4.659, 2.69, -0.294], [0.0, 0.0, -0.294], [-1.553, 2.69, -0.294], [-10.871, 4.483, 0.294], [0.0, 1.793, 0.294], [-7.765, 4.483, 0.294], [-9.318, 1.793, 0.294], [-4.659, 4.483, 0.294], [-6.212, 1.793, 0.294], [-1.553, 4.483, 0.294], [-3.106, 1.793, 0.294], [-10.871, 4.483, 2.193], [0.0, 1.793, 2.193], [-7.765, 4.483, 2.193], [-9.318, 1.793, 2.193], [-4.659, 4.483, 2.193], [-6.212, 1.793, 2.193], [-1.553, 4.483, 2.193], [-3.106, 1.793, 2.193], [-9.318, 0.0, 2.781], [-10.871, 2.69, 2.781], [-6.212, 5.38, 2.781], [-7.765, 2.69, 2.781], [-3.106, 5.38, 2.781], [-4.659, 2.69, 2.781], [0.0, 0.0, 2.781], [-1.553, 2.69, 2.781], [-9.322, 0.003, 4.683], [-10.871, 2.694, 4.684], [-6.21, 5.374, 4.681], [-7.77, 2.688, 4.689], [-3.105, 5.38, 4.678], [-4.654, 2.692, 4.681], [0.001, 0.0, 4.694], [-1.553, 2.692, 4.689], [-10.868, 4.482, 5.278], [0.003, 1.799, 5.27], [-7.771, 4.487, 5.258], [-9.329, 1.792, 5.271], [-4.651, 4.484, 5.268], [-6.206, 1.791, 5.247], [-1.559, 4.487, 5.272], [-3.104, 1.788, 5.267], [-6.201, 1.79, 7.142], [-7.772, 4.49, 7.165], [-3.105, 1.78, 7.173], [-12.418, 1.807, 7.177], [-1.566, 4.495, 7.182], [-4.649, 4.485, 7.18], [-9.334, 1.79, 7.19], [-10.862, 4.48, 7.197], [-7.755, 2.683, 7.689], [-1.56, 2.694, 7.739], [-6.211, 5.382, 7.724], [-0.001, 0.008, 7.739], [-4.652, 2.685, 7.738], [-9.314, 0.002, 7.777], [-10.878, 2.695, 7.792], [-3.111, 0.006, 7.8], [-7.731, 2.661, 9.579], [-1.571, 2.699, 9.632], [-12.421, 0.014, 9.628], [-4.652, 2.682, 9.64], [-6.234, 5.374, 9.633], [-9.288, 0.013, 9.748], [-10.882, 2.698, 9.76], [-3.127, 0.002, 9.78], [-7.73, 4.408, 10.228], [-9.275, 1.844, 10.256], [-6.191, 1.786, 10.257], [-0.06, 1.786, 10.281], [-1.523, 4.48, 10.274], [-4.717, 4.453, 10.276], [-3.105, 1.839, 10.328], [-10.896, 4.529, 10.326], [-8.339, 2.974, 12.47], [-5.655, 4.194, 12.606], [-0.736, 1.343, 12.655], [-0.97, 4.032, 12.643], [-5.87, 1.579, 12.705], [-3.27, 2.493, 12.753], [-10.882, 5.076, 12.761], [-10.883, 2.452, 13.248], [-8.076, 0.22, 13.085], [-3.275, 5.293, 13.305], [-5.229, 0.158, 15.138], [-1.239, 0.069, 15.133], [-1.078, 2.771, 15.16], [-5.255, 2.876, 15.107], [-9.416, 2.928, 15.334], [-9.474, 0.21, 15.225], [-3.223, 4.139, 16.569], [-3.204, 1.501, 16.425], [-7.328, 4.294, 16.555], [-7.301, 1.593, 16.412], [-11.539, 4.302, 16.551], [-11.517, 1.592, 16.616], [-1.213, 0.214, 17.982], [-1.144, 2.881, 17.994], [-5.237, 0.222, 17.975], [-5.32, 2.876, 17.96], [-9.387, 0.32, 17.97], [-9.412, 2.989, 18.164], [-3.226, 1.599, 19.462], [-3.233, 4.277, 19.358], [-7.35, 1.554, 19.512], [-7.284, 4.254, 19.326], [-11.498, 1.552, 19.51], [-11.549, 4.253, 19.309]]}, "structure_relaxed_in_r2scan": {"lattice_angstrom": [[0.0, 5.38, 0.0], [-12.424, 0.0, 0.0], [-4.811, -2.516, 35.81]], "species": ["Pt", "Pt", "Pt", "Pt", "Pt", "Pt", "Pt", "Pt", "Pt", "Pt", "Pt", "Pt", "Pt", "Pt", "Sn", "Sn", "Sn", "N", "N", "N", "N", "N", "N", "N", "N", "Al", "Al", "Al", "Al", "Al", "Al", "Al", "Al", "N", "N", "N", "N", "N", "N", "N", "N", "Al", "Al", "Al", "Al", "Al", "Al", "Al", "Al", "N", "N", "N", "N", "N", "N", "N", "N", "Al", "Al", "Al", "Al", "Al", "Al", "Al", "Al", "N", "N", "N", "N", "N", "N", "N", "N", "Al", "Al", "Al", "Al", "Al", "Al", "Al", "Al", "N", "N", "N", "N", "N", "N", "N", "N", "Al", "Al", "Al", "Al", "Al", "Al", "Al", "Al", "N", "N", "N", "N", "N", "N", "N", "N", "Al", "Al", "Al", "Al", "Al", "Al", "Al", "Al", "N", "N", "N", "N", "N", "N", "N", "N", "Al", "Al", "Al", "Al", "Al", "Al", "Al", "Al", "N", "N", "N", "N", "N", "N", "N", "N", "Al", "Al", "Al", "Al", "Al", "Al", "Al", "Al", "N", "N", "N", "N", "N", "N", "N", "N", "Al", "Al", "Al", "Al", "Al", "Al", "Al", "Al", "Pt", "Pt", "Pt", "Pt", "Pt", "Pt", "Pt", "Sn", "Sn", "Sn", "Pt", "Pt", "Pt", "Pt", "Pt", "Pt", "Pt", "Sn", "Pt", "Sn", "Pt", "Sn", "Pt", "Pt", "Pt", "Pt", "Pt", "Pt", "Pt", "Sn", "Pt", "Sn", "Pt", "Sn"], "cartesian_positions_angstrom": [[-4.656, 2.554, -15.06], [-0.484, 5.395, -14.941], [-8.827, 5.395, -14.949], [-8.82, 2.78, -14.908], [-0.498, 2.781, -14.909], [-4.659, 5.157, -14.678], [-2.596, 1.344, -13.798], [-6.719, 1.351, -13.791], [-10.868, 1.382, -13.72], [-4.656, 2.63, -12.413], [-0.29, 0.076, -12.288], [-8.284, 2.776, -12.284], [-9.024, 0.075, -12.292], [-1.04, 2.774, -12.284], [-6.363, 4.636, -12.356], [-2.953, 4.638, -12.354], [-10.874, 3.481, -12.244], [-6.207, 5.298, -10.275], [-3.111, 5.299, -10.273], [-4.659, 2.64, -10.26], [-7.785, 2.696, -10.196], [-1.533, 2.696, -10.195], [-10.871, 2.79, -10.165], [-0.001, 0.034, -10.154], [-9.317, 0.034, -10.155], [-3.094, 1.746, -9.759], [-6.225, 1.746, -9.761], [-12.407, 1.827, -9.658], [-9.334, 1.826, -9.66], [-4.659, 4.423, -9.656], [-1.533, 4.479, -9.626], [-7.785, 4.479, -9.627], [-10.87, 4.557, -9.556], [-3.102, 1.772, -7.814], [-6.216, 1.773, -7.815], [-12.416, 1.804, -7.742], [-9.326, 1.804, -7.742], [-4.659, 4.464, -7.767], [-1.553, 4.484, -7.737], [-7.764, 4.483, -7.738], [-10.87, 4.509, -7.688], [-4.659, 2.662, -7.206], [-7.757, 2.68, -7.182], [-1.561, 2.681, -7.182], [-6.207, 5.375, -7.179], [-3.111, 5.375, -7.178], [-10.871, 2.7, -7.148], [-9.308, 0.018, -7.143], [-0.01, 0.018, -7.142], [-9.311, 0.004, -5.251], [-10.87, 2.692, -5.252], [-6.207, 5.379, -5.276], [-7.757, 2.687, -5.275], [-3.111, 5.379, -5.276], [-4.659, 2.681, -5.292], [-0.007, 0.004, -5.251], [-1.561, 2.686, -5.275], [-10.871, 4.488, -4.678], [-0.004, 1.798, -4.678], [-7.759, 4.481, -4.684], [-9.313, 1.798, -4.678], [-4.659, 4.476, -4.69], [-6.209, 1.79, -4.684], [-1.559, 4.48, -4.684], [-3.11, 1.79, -4.684], [-10.871, 4.483, -2.781], [0.0, 1.793, -2.781], [-7.765, 4.483, -2.781], [-9.318, 1.793, -2.781], [-4.659, 4.483, -2.781], [-6.212, 1.793, -2.781], [-1.553, 4.483, -2.781], [-3.106, 1.793, -2.781], [-9.318, 0.0, -2.193], [-10.871, 2.69, -2.193], [-6.212, 5.38, -2.193], [-7.765, 2.69, -2.193], [-3.106, 5.38, -2.193], [-4.659, 2.69, -2.193], [0.0, 0.0, -2.193], [-1.553, 2.69, -2.193], [-9.318, 0.0, -0.294], [-10.871, 2.69, -0.294], [-6.212, 5.38, -0.294], [-7.765, 2.69, -0.294], [-3.106, 5.38, -0.294], [-4.659, 2.69, -0.294], [0.0, 0.0, -0.294], [-1.553, 2.69, -0.294], [-10.871, 4.483, 0.294], [0.0, 1.793, 0.294], [-7.765, 4.483, 0.294], [-9.318, 1.793, 0.294], [-4.659, 4.483, 0.294], [-6.212, 1.793, 0.294], [-1.553, 4.483, 0.294], [-3.106, 1.793, 0.294], [-10.871, 4.483, 2.193], [0.0, 1.793, 2.193], [-7.765, 4.483, 2.193], [-9.318, 1.793, 2.193], [-4.659, 4.483, 2.193], [-6.212, 1.793, 2.193], [-1.553, 4.483, 2.193], [-3.106, 1.793, 2.193], [-9.318, 0.0, 2.781], [-10.871, 2.69, 2.781], [-6.212, 5.38, 2.781], [-7.765, 2.69, 2.781], [-3.106, 5.38, 2.781], [-4.659, 2.69, 2.781], [0.0, 0.0, 2.781], [-1.553, 2.69, 2.781], [-9.323, 0.004, 4.681], [-10.874, 2.696, 4.682], [-6.207, 5.376, 4.679], [-7.768, 2.691, 4.689], [-3.104, 5.382, 4.68], [-4.649, 2.695, 4.681], [-0.001, 0.004, 4.694], [-1.554, 2.695, 4.69], [-10.872, 4.485, 5.274], [0.0, 1.802, 5.273], [-7.768, 4.494, 5.252], [-9.331, 1.795, 5.263], [-4.648, 4.486, 5.272], [-6.2, 1.793, 5.242], [-1.559, 4.489, 5.279], [-3.102, 1.789, 5.274], [-6.192, 1.793, 7.129], [-7.771, 4.5, 7.154], [-3.102, 1.783, 7.18], [-12.42, 1.812, 7.178], [-1.565, 4.496, 7.19], [-4.647, 4.49, 7.183], [-9.337, 1.798, 7.172], [-10.865, 4.487, 7.186], [-7.75, 2.686, 7.659], [-1.56, 2.696, 7.758], [-6.208, 5.389, 7.728], [-0.001, 0.014, 7.748], [-4.65, 2.69, 7.746], [-9.319, 0.011, 7.765], [-10.879, 2.703, 7.792], [-3.108, 0.008, 7.822], [-7.716, 2.667, 9.523], [-1.566, 2.699, 9.649], [-12.418, 0.024, 9.631], [-4.655, 2.689, 9.641], [-6.234, 5.386, 9.629], [-9.294, 0.025, 9.71], [-10.871, 2.715, 9.742], [-3.12, 0.011, 9.793], [-7.746, 4.415, 10.166], [-9.255, 1.855, 10.225], [-6.198, 1.796, 10.25], [-0.039, 1.796, 10.29], [-1.51, 4.48, 10.294], [-4.72, 4.464, 10.293], [-3.111, 1.85, 10.343], [-10.886, 4.545, 10.326], [-8.142, 2.924, 12.353], [-5.539, 4.115, 12.653], [-0.62, 1.434, 12.717], [-0.948, 4.102, 12.68], [-5.789, 1.496, 12.722], [-3.212, 2.486, 12.81], [-10.892, 5.098, 12.769], [-10.672, 2.471, 13.137], [-7.994, 0.13, 13.074], [-3.245, 5.305, 13.305], [-5.251, 0.106, 15.149], [-1.279, 0.064, 15.161], [-1.204, 2.791, 15.148], [-5.267, 2.832, 15.132], [-9.506, 2.792, 15.431], [-9.465, 0.073, 15.157], [-3.261, 4.169, 16.617], [-3.255, 1.515, 16.488], [-7.378, 4.209, 16.554], [-7.324, 1.517, 16.438], [-11.556, 4.266, 16.556], [-11.607, 1.54, 16.527], [-1.204, 0.185, 18.011], [-1.162, 2.849, 17.988], [-5.322, 0.212, 17.993], [-5.356, 2.87, 17.993], [-9.44, 0.366, 17.916], [-9.461, 3.037, 18.258], [-3.259, 1.573, 19.452], [-3.262, 4.259, 19.401], [-7.401, 1.551, 19.568], [-7.33, 4.256, 19.345], [-11.532, 1.542, 19.558], [-11.597, 4.244, 19.352]]}}], "notes_on_the_results": {"notes": ["the search could add or remove atoms at the chemical potentials given, as if from a reservoir, and the interface energy includes what that gained; had the two crystals been their only source, with pure elements left over, the same cells would give 1.98 J/m², or less if those elements reacted in turn"]}, "run_times": ["structure search with the learned potential PET-MAD, 3 runs (77 to 239 atoms): 480 to 1,098 s each on 16 vCPUs (AMD EPYC).", "r²SCAN relaxation in our DFT code, 2 runs (195 to 239 atoms): 505 to 949 s each on 16 vCPUs (AMD EPYC).", "r²SCAN single point in our DFT code (239 atoms): 1,962 s on 16 vCPUs (AMD EPYC).", "r²SCAN single point in our DFT code (195 atoms): 205 s on 16 vCPUs (AMD EPYC)."]}